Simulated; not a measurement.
{"formula": "BiMnPaO6", "space_group": "P312", "property": "refractive index and optical absorption", "method": {"name": "r²SCAN+U by independent particles, moved to HSE06's gap, without excitons, local fields, phonons or spin–orbit coupling", "program": "dft", "known_error": "We have no test on magnets, and in our tests on 54 other crystals with direct gaps over 1.2 eV, it missed the refractive index measured below the gap by 3% on average."}, "notes": ["Spin–orbit coupling, which is left out, narrows the band gap by an estimated 0.05 eV, and may move the onsets by as much.", "The onsets share the error of HSE06's gap. In our tests on 44 magnetic insulators of 3d metals, HSE06 missed the measured gap, mostly an edge of absorption, by 0.7 eV on average, and was usually too wide.", "The remaining notes are on the crystal's structure and ground state.", "Few compounds of Pa have been made, so a missing competing phase is likelier than usual.", "In our tests on oxides, the gap in r²SCAN with a U missed measured ones by 0.5 eV on average, and was about as often too wide as too narrow.", "r²SCAN+U can choose the wrong magnetic order, or give one to a crystal that really has none."], "caution": "Some of these results are doubtful; see the notes after them.", "structure": {"cell": {"a": 5.382, "c": 4.759}, "sites": [["Bi", "1a", 0, 0, 0], ["Mn", "1c", "1/3", "2/3", 0], ["Pa", "1f", "2/3", "1/3", 0.5], ["O", "6l", 0.0258, 0.3891, 0.2346]], "relaxed_in": "r²SCAN+U (U = 1.7 eV on Mn)", "starting_structure": "a calculated one from the Alexandria database"}, "values": {"refractive_index_at_long_wavelengths": 2.52, "electronic_permittivity": 6.33, "refractive_index_at_589_nm": 2.77, "refractive_index_at_589_nm_by_polarisation": {"across c": 2.77, "along c": 2.78}, "birefringence_at_long_wavelengths": 0.069, "birefringence_at_589_nm": 0.02, "abbe_number": null, "onset_of_direct_absorption_at_1_per_μm_eV": 2.02, "onset_above_band_gap_eV": 0.32, "onset_of_direct_absorption_at_10_per_μm_eV": 3.16, "direct_absorption_at_589_nm_per_μm": 2.4, "efficiency_of_an_ideal_solar_cell_0.5_μm_thick_by_direct_absorption_percent": 17.8}, "ground_state": {"method": "r²SCAN+U", "program": "dft", "energy_above_hull_meV_per_atom": 195, "magnetic_order": "antiferromagnetic"}, "notes_on_the_results": {"notes": ["Every transition is moved up by 0.82 eV, which makes the least direct gap 1.78 eV, as in HSE06. The band gap in HSE06 is 1.70 eV, and without phonons nothing is absorbed between the two.", "The transition across r²SCAN+U's least direct gap is forbidden or nearly so: its Kane energy 2|p|²/m is under 0.01 eV. No transition at that point up to 3.0 eV higher has a mean Kane energy of 1 eV.", "The polarisations' onsets lie close together: their spread, from where one reaches 1 per μm to where all do, is 0.06 eV.", "Up to 9 eV, the mean ε₂, smoothed by 0.1 eV, has peaks of 0.69 at 2.2 eV, 4.3 at 3.5 eV, 7.1 at 5.3 eV and 7.7 at 6.5 eV.", "Light of 589 nm lies above the direct gap, so the index there is the real part of a complex one, which we haven't tested and which can change fast with the wavelength. The mean index rises by 0.0644 from 656 to 486 nm, for an Abbe number of 27.5, which doesn't count, since the crystal absorbs at or near those wavelengths.", "Sunlight (AM1.5G) offers 22.4 mA/cm² above the band gap of 1.70 eV, of which a film 500 nm thick on a mirror, with no reflection at its front, absorbs 13.9 by direct transitions. With only the radiative loss of a perfect absorber with that gap, a film's efficiency would be 17.8%.", "In a magnet one shift for all transitions is crude, and those within an ion's own shell, which colour many such crystals, are missing. If p, d or f levels of Bi and Pa form a band edge, spin–orbit coupling mixes them, which can brighten a weak or forbidden transition, though not one that parity forbids. r²SCAN+U misplaces the f levels of Pa, so the transitions from or to them are unreliable.", "The order of its spins splits polarisations that the given structure makes alike, so the spread of the onsets is unsure, and the birefringence may owe something to that order."]}, "run_times": {"this_property": ["HSE06 single point with band energies (18 atoms, 36 k-points, bands at 6 k-points, spin-polarised): 8.5 min on 16 vCPUs (Intel Xeon).", "r²SCAN+U single point with independent-particle optics, 2 runs (18 atoms, 192 k-points, spin-polarised): 57 s (1 k-point for the optics, 58 empty bands) and 43 min (87 empty bands, k·p interpolation between the k-points) on 16 vCPUs (Intel Xeon).", "Together these used 14 vCPU-hours."]}}